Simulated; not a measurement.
{"formula": "Cr2GeVS6", "space_group": "R3", "property": "electric field gradients and quadrupole couplings", "method": {"name": "r²SCAN", "program": "dft", "known_error": "In our tests on 74 crystals, none a known magnet or with a U, 83 quadrupole couplings lay typically 10% from the measured ones, but small ones can be far off, and in four salts with nearly degenerate d orbitals Fe's Mössbauer splittings were mostly 1.6 to 3 times too large."}, "notes": ["The gradients are for atoms at rest. Vzz is the tensor's principal value of largest size. A coupling is the size of eQVzz/h, for the isotope's tabulated quadrupole moment Q (Stone, IAEA, INDC(NDS)-0833, 2021). A site's number counts its element's sites in the structure's order.", "The remaining notes are on the crystal's structure and ground state.", "r²SCAN can choose the wrong magnetic order, or give one to a crystal that really has none."], "caution": "Some of these results are doubtful; see the notes after them.", "values": {"sites": {"Cr1": {"Vzz_1e21_V_per_m2": 0.57, "asymmetry": 0.82, "isotope": "53Cr", "quadrupole_coupling_size_MHz": 2.09, "highest_NQR_line_MHz": 1.15}, "Cr2": {"Vzz_1e21_V_per_m2": -0.25, "asymmetry": 0.4, "isotope": "53Cr", "quadrupole_coupling_size_MHz": 0.912, "highest_NQR_line_MHz": 0.468}, "Ge": {"Vzz_1e21_V_per_m2": 1.08, "asymmetry": 0.61, "isotope": "73Ge", "quadrupole_coupling_size_MHz": 5.13, "highest_NQR_line_MHz": 0.828}, "V": {"Vzz_1e21_V_per_m2": 0.69, "asymmetry": 0.59, "Vzz_axis": "at 19° to its shortest bond (to S)", "isotope": "51V", "quadrupole_coupling_size_MHz": 0.864, "highest_NQR_line_MHz": 0.178}, "S1": {"Vzz_1e21_V_per_m2": -6.49, "asymmetry": 0.4, "isotope": "33S", "quadrupole_coupling_size_MHz": 10.9, "highest_NQR_line_MHz": 5.59}, "S2": {"Vzz_1e21_V_per_m2": -8.08, "asymmetry": 0.87, "isotope": "33S", "quadrupole_coupling_size_MHz": 13.6, "highest_NQR_line_MHz": 7.58}}}, "structure": {"cell": {"a": 6.077, "c": 16.396}, "sites": [["Cr", "3a", 0, 0, 0], ["Cr", "3a", 0, 0, 0.5012], ["Ge", "3a", 0, 0, 0.1926], ["V", "3a", 0, 0, 0.6907], ["S", "9b", 0.0086, 0.6967, 0.0944], ["S", "9b", 0.0071, 0.3134, 0.5933]], "relaxed_in": "r²SCAN", "starting_structure": "a calculated one from the Alexandria database"}, "ground_state": {"method": "r²SCAN", "program": "dft", "energy_above_hull_meV_per_atom": 83, "magnetic_order": "antiferromagnetic"}, "notes_on_the_results": {"notes": ["By Löwdin's projections, V's d orbitals hold 3.74 electrons, and dxy + dx²−y² − (dxz + dyz)/2 − dz² is +0.05, with z along the axis of Vzz. These counts move charge from anions to cations, so they compare only between sites with like neighbours, and to about 0.03 electron. A positive imbalance makes Vzz more positive, but uneven p orbitals, which aren't counted, often outweigh it.", "The gradients are those of the magnetic state, whose order, uneven filling of the orbitals or slight distortion can give a site a gradient or an asymmetry that the structure's symmetry forbids. Where it makes a site's atoms differ, the largest is given. Vzz runs from −6.49 to −6.15 at S1. An NQR line leaves out the hyperfine field of that order, which would split it.", "Where the asymmetry is near 1, Vzz's sign and axis say little.", "The remaining notes are on the crystal's structure and ground state.", "In its magnetic order, a distortion strains the crystal by up to 0.5% and shifts atoms by up to 0.02 Å, which is averaged out in the structure that is given.", "Without a U, the gap in r²SCAN of a compound with moments on an open d shell can be several times too narrow."]}, "run_times": {"this_property": ["r²SCAN single point with electric field gradients (20 atoms, 108 k-points, spin-polarised): 92 s on 16 vCPUs (AMD EPYC).", "r²SCAN single point (20 atoms, 108 k-points, spin-polarised): 1.7 min on 16 vCPUs (AMD EPYC).", "Together these used 52 vCPU-minutes."]}}